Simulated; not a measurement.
{"formula": "RbKLi2S2", "space_group": "P4mm", "property": "Bader charges", "method": {"name": "r²SCAN, with Bader's analysis of the density", "program": "our DFT code", "known_error": "In our tests on over 100 crystals, our DFT code's and VASP's mean charges of an element differed by 0.01 e in the median, and by about 0.3 e at most, in perchlorates, where our DFT code's match a calculation with all the electrons."}, "notes": ["A Bader charge is not an oxidation state: in a salt it's usually smaller, and in an alloy it also counts how the atoms share the space.", "Our own script averages the atoms' charges, and gives any maximum of the density on a bond between two like atoms of a non-metal or metalloid to those atoms.", "The remaining notes are on the crystal's structure and ground state.", "The gap in r²SCAN is typically 20 to 30% too narrow, by our tests."], "values": {"mean_charges_e": {"Rb": 0.76, "K": 0.79, "Li": 0.88, "S": -1.65}, "mean_basin_volumes_Å3": {"Rb": 28.1, "K": 22.2, "Li": 3.7, "S": 39.2}}, "structure": {"cell": {"a": 4.358, "c": 7.16}, "sites": [["Rb", "1a", 0, 0, 0], ["K", "1b", 0.5, 0.5, 0.3233], ["Li", "2c", 0.5, 0, 0.6526], ["S", "1a", 0, 0, 0.4696], ["S", "1b", 0.5, 0.5, 0.8299]], "relaxed_in": "r²SCAN", "starting_structure": "a calculated one from the Open Quantum Materials Database"}, "ground_state": {"method": "r²SCAN", "program": "our DFT code", "energy_above_hull_meV_per_atom": 5, "magnetic_order": "none"}, "run_times": {"this_property": ["Our DFT code, r²SCAN single point with Bader charges (6 atoms, 294 k-points): 10 s on 4 vCPUs (Intel Xeon)."]}}